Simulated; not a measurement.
{"formula": "NaCaAsO4", "space_group": "Pnma", "property": "phonon spectrum", "method": {"name": "harmonic phonons by finite displacements in r²SCAN", "program": "The DFT code for the forces and phonopy 4.13 for the interpolation, with our own scripts for the force constants and sums", "known_error": "In our tests of r²SCAN on insulators without moments, the highest optical frequency at Γ, without any longitudinal shift, was typically 1.3% from the measured one (91 crystals) and the entropy at 298 K 1.2% (62), with nine in ten within about 6 and 4%, but one soft polar mode was 30% too low."}, "notes": ["The force constants are from frozen waves at 8 distinct wavevectors, on a superlattice that is at least 10 Å across.", "The LO–TO splitting is from Born charges and ε∞ found by perturbation theory with r²SCAN.", "The optical frequencies at Γ are without the shift of the longitudinal modes.", "The sums over the modes are given whether or not the crystal survives to each temperature, and leave out anharmonicity and thermal expansion.", "An instability between the calculated wavevectors could be missed, as could a weak one to a uniform strain.", "The Debye temperature is that of a Debye spectrum with the same mean frequency, and can lie far from the usual one, which rests on the sound waves.", "The dispersion's lines are in the reciprocal axes of the conventional cell, and run from Γ up to the wave that doubles the primitive cell. A point with * is interpolated, which is least sure for the lowest branches, and can make a real mode imaginary. At ζ = 0 the longitudinal modes have their shift for that direction.", "Wavevectors q are in the reciprocal axes of the conventional cell.", "The remaining notes are on the crystal's structure and ground state.", "The gap in r²SCAN is typically 20 to 30% too narrow, by our tests."], "caution": "The crystal's structure or ground state is in some doubt; see the notes after the results.", "structure": {"cell": {"a": 11.475, "b": 6.64, "c": 5.22}, "sites": [["Na", "4a", 0, 0, 0], ["Ca", "4c", 0.2198, 0.25, 0.4934], ["As", "4c", 0.4028, 0.25, 0.9307], ["O", "4c", 0.0399, 0.25, 0.6868], ["O", "4c", 0.397, 0.25, 0.2522], ["O", "8d", 0.1673, 0.5503, 0.2943]], "relaxed_in": "r²SCAN", "starting_structure": "a measured one from the Crystallography Open Database"}, "values": {"has_imaginary_modes": false, "highest_frequency_cm-1": 899, "optical_frequencies_at_gamma_cm-1": [77, 90, 91, 100, 116, 121, 122, 128, 132, 135, 139, 146, 148, 154, 163, 169, 169, 170, 180, 189, 191, 194, 197, 198, 202, 202, 205, 207, 226, 228, 238, 244, 255, 256, 259, 267, 268, 278, 280, 282, 282, 286, 298, 300, 302, 337, 348, 354, 358, 365, 368, 370, 378, 383, 395, 421, 422, 424, 427, 437, 454, 456, 458, 468, 491, 764, 766, 778, 781, 799, 805, 805, 812, 820, 822, 826, 830, 830, 841, 843, 884], "highest_longitudinal_frequency_at_gamma_cm-1": 899, "frequencies_at_zone_boundary_cm-1": {"q = (1/2, 0, 0)": [45, 45, 49, 49, 81, 81, 110, 110, 123, 123, 125, 125, 133, 133, 144, 144, 166, 166, 172, 172, 183, 183, 183, 183, 195, 195, 195, 195, 208, 208, 221, 221, 229, 229, 252, 252, 257, 257, 268, 268, 273, 273, 291, 291, 294, 294, 319, 319, 341, 341, 358, 358, 367, 367, 373, 373, 401, 401, 423, 423, 433, 433, 446, 446, 457, 457, 490, 490, 765, 765, 780, 780, 801, 801, 813, 813, 822, 822, 830, 830, 841, 841, 886, 886], "q = (0, 1/2, 0)": [76, 76, 81, 81, 94, 94, 95, 95, 119, 119, 121, 121, 149, 149, 154, 154, 169, 169, 171, 171, 177, 177, 183, 183, 203, 203, 207, 207, 221, 221, 232, 232, 239, 239, 240, 240, 258, 258, 265, 265, 265, 265, 275, 275, 280, 280, 295, 295, 352, 352, 358, 358, 373, 373, 374, 374, 395, 395, 420, 420, 439, 439, 440, 440, 466, 466, 476, 476, 777, 777, 790, 790, 811, 811, 820, 820, 824, 824, 827, 827, 838, 838, 858, 858], "q = (1/2, 1/2, 0)": [80, 80, 80, 80, 90, 90, 90, 90, 126, 126, 126, 126, 148, 148, 148, 148, 167, 167, 167, 167, 185, 185, 185, 185, 202, 202, 202, 202, 226, 226, 226, 226, 240, 240, 240, 240, 260, 260, 260, 260, 272, 272, 272, 272, 290, 290, 290, 290, 354, 354, 354, 354, 373, 373, 373, 373, 410, 410, 410, 410, 435, 435, 435, 435, 474, 474, 474, 474, 782, 782, 782, 782, 812, 812, 812, 812, 827, 827, 827, 827, 851, 851, 851, 851], "q = (0, 0, 1/2)": [83, 83, 91, 91, 94, 94, 100, 100, 108, 108, 121, 121, 138, 138, 144, 144, 154, 154, 164, 164, 175, 175, 179, 179, 194, 194, 203, 203, 205, 205, 216, 216, 225, 225, 244, 244, 247, 247, 257, 257, 286, 286, 288, 288, 290, 290, 296, 296, 345, 345, 369, 369, 371, 371, 377, 377, 401, 401, 414, 414, 425, 425, 430, 430, 474, 474, 496, 496, 770, 770, 772, 772, 800, 800, 808, 808, 823, 823, 832, 832, 856, 856, 878, 878], "q = (1/2, 0, 1/2)": [85, 85, 90, 90, 92, 92, 95, 95, 96, 96, 132, 132, 147, 147, 148, 148, 160, 160, 164, 164, 168, 168, 181, 181, 184, 184, 200, 200, 202, 202, 214, 214, 238, 238, 244, 244, 245, 245, 262, 262, 278, 278, 286, 286, 288, 288, 298, 298, 346, 346, 368, 368, 372, 372, 389, 389, 391, 391, 416, 416, 425, 425, 429, 429, 477, 477, 493, 493, 770, 770, 772, 772, 804, 804, 806, 806, 824, 824, 828, 828, 855, 855, 880, 880], "q = (1/2, 1/2, 1/2)": [92, 92, 92, 92, 116, 116, 116, 116, 130, 130, 130, 130, 140, 140, 140, 140, 154, 154, 154, 154, 175, 175, 175, 175, 186, 186, 186, 186, 224, 224, 224, 224, 244, 244, 244, 244, 254, 254, 254, 254, 270, 270, 270, 270, 284, 284, 284, 284, 363, 363, 363, 363, 380, 380, 380, 380, 412, 412, 412, 412, 425, 425, 425, 425, 478, 478, 478, 478, 783, 783, 783, 783, 804, 804, 804, 804, 826, 826, 826, 826, 864, 864, 864, 864], "q = (0, 1/2, 1/2)": [100, 100, 108, 108, 116, 116, 116, 116, 117, 117, 126, 126, 134, 134, 137, 137, 142, 142, 163, 163, 177, 177, 181, 181, 183, 183, 197, 197, 218, 218, 227, 227, 229, 229, 243, 243, 249, 249, 264, 264, 264, 264, 275, 275, 286, 286, 292, 292, 361, 361, 364, 364, 379, 379, 381, 381, 404, 404, 414, 414, 424, 424, 430, 430, 473, 473, 484, 484, 782, 782, 785, 785, 795, 795, 809, 809, 824, 824, 833, 833, 858, 858, 868, 868]}, "dispersion_cm-1": {"(ζ, 0, 0)": {"ζ = 0": [0, 0, 0, 77, 90, 91, 101, 116, 121, 122, 128, 132, 135, 139, 146, 148, 154, 169, 169, 170, 173, 180, 189, 191, 195, 197, 198, 202, 202, 205, 207, 226, 228, 238, 245, 255, 256, 259, 267, 268, 280, 282, 283, 286, 290, 298, 300, 334, 337, 348, 354, 358, 365, 368, 370, 378, 395, 412, 422, 424, 427, 436, 437, 454, 456, 458, 489, 491, 764, 766, 778, 781, 799, 805, 812, 814, 820, 822, 830, 830, 839, 843, 884, 887], "ζ = 1/4*": [23, 25, 40, 65, 74, 99, 114, 116, 118, 118, 123, 127, 130, 142, 145, 146, 158, 170, 171, 173, 178, 180, 186, 187, 188, 195, 196, 204, 207, 207, 214, 221, 227, 237, 244, 256, 258, 262, 262, 269, 273, 278, 290, 290, 290, 297, 305, 330, 338, 345, 356, 358, 365, 368, 371, 377, 397, 408, 422, 424, 429, 436, 440, 452, 456, 458, 489, 491, 764, 766, 778, 781, 799, 804, 812, 814, 821, 822, 830, 830, 839, 842, 885, 887], "ζ = 1/2": [45, 45, 49, 49, 81, 81, 110, 110, 123, 123, 125, 125, 133, 133, 144, 144, 166, 166, 172, 172, 183, 183, 183, 183, 195, 195, 195, 195, 208, 208, 221, 221, 229, 229, 252, 252, 257, 257, 268, 268, 273, 273, 291, 291, 294, 294, 319, 319, 341, 341, 358, 358, 367, 367, 373, 373, 401, 401, 423, 423, 433, 433, 446, 446, 457, 457, 490, 490, 765, 765, 780, 780, 801, 801, 813, 813, 822, 822, 830, 830, 841, 841, 886, 886]}, "(0, ζ, 0)": {"ζ = 0": [0, 0, 0, 77, 90, 91, 100, 116, 121, 122, 128, 132, 135, 139, 146, 148, 154, 163, 169, 169, 170, 189, 191, 191, 195, 197, 202, 202, 202, 205, 207, 225, 228, 238, 244, 256, 259, 260, 267, 268, 278, 280, 282, 283, 298, 299, 300, 302, 337, 348, 354, 358, 365, 368, 378, 383, 395, 421, 422, 424, 427, 437, 444, 454, 456, 458, 468, 491, 766, 778, 781, 799, 805, 805, 812, 820, 822, 826, 830, 830, 841, 841, 843, 884], "ζ = 1/4*": [40, 40, 69, 83, 93, 95, 99, 109, 110, 121, 133, 133, 133, 145, 148, 157, 161, 165, 170, 172, 177, 182, 182, 186, 197, 199, 201, 205, 206, 221, 222, 222, 228, 239, 243, 252, 255, 263, 266, 269, 272, 276, 276, 280, 289, 294, 296, 299, 343, 354, 356, 357, 365, 370, 380, 381, 389, 412, 420, 423, 431, 438, 442, 451, 462, 462, 468, 487, 770, 780, 784, 796, 807, 810, 812, 821, 823, 825, 829, 829, 839, 840, 846, 876], "ζ = 1/2": [76, 76, 81, 81, 94, 94, 95, 95, 119, 119, 121, 121, 149, 149, 154, 154, 169, 169, 171, 171, 177, 177, 183, 183, 203, 203, 207, 207, 221, 221, 232, 232, 239, 239, 240, 240, 258, 258, 265, 265, 265, 265, 275, 275, 280, 280, 295, 295, 352, 352, 358, 358, 373, 373, 374, 374, 395, 395, 420, 420, 439, 439, 440, 440, 466, 466, 476, 476, 777, 777, 790, 790, 811, 811, 820, 820, 824, 824, 827, 827, 838, 838, 858, 858]}, "(0, 0, ζ)": {"ζ = 0": [0, 0, 0, 77, 90, 91, 100, 116, 121, 122, 128, 132, 135, 140, 146, 148, 154, 163, 169, 169, 172, 180, 189, 191, 195, 197, 198, 202, 204, 205, 207, 225, 238, 244, 248, 255, 256, 259, 267, 268, 278, 280, 282, 286, 297, 298, 302, 312, 337, 348, 354, 358, 365, 368, 370, 378, 383, 397, 421, 424, 426, 427, 437, 456, 458, 468, 491, 507, 764, 766, 778, 781, 799, 805, 805, 812, 820, 822, 826, 830, 841, 843, 874, 899], "ζ = 1/4*": [52, 55, 76, 86, 89, 92, 105, 106, 107, 118, 119, 126, 144, 145, 148, 149, 150, 153, 160, 164, 174, 182, 185, 187, 192, 196, 198, 200, 204, 210, 210, 221, 235, 238, 243, 245, 252, 252, 260, 268, 280, 283, 285, 285, 294, 295, 300, 306, 341, 346, 362, 362, 371, 373, 374, 375, 386, 403, 415, 421, 425, 426, 432, 443, 463, 474, 491, 505, 766, 768, 775, 778, 799, 802, 805, 811, 822, 823, 829, 835, 845, 859, 864, 892], "ζ = 1/2": [83, 83, 91, 91, 94, 94, 100, 100, 108, 108, 121, 121, 138, 138, 144, 144, 154, 154, 164, 164, 175, 175, 179, 179, 194, 194, 203, 203, 205, 205, 216, 216, 225, 225, 244, 244, 247, 247, 257, 257, 286, 286, 288, 288, 290, 290, 296, 296, 345, 345, 369, 369, 371, 371, 377, 377, 401, 401, 414, 414, 425, 425, 430, 430, 474, 474, 496, 496, 770, 770, 772, 772, 800, 800, 808, 808, 823, 823, 832, 832, 856, 856, 878, 878]}}, "density_of_states": {"bin_width_cm-1": 50, "percent_of_modes": [0, 6, 13, 13, 11, 13, 2, 9, 8, 5, 0, 0, 0, 0, 0, 5, 10, 4]}, "mean_frequency_cm-1": 361, "mean_frequency_by_element_cm-1": {"Na": 196, "Ca": 227, "As": 327, "O": 445}, "debye_temperature_of_the_mean_frequency_K": 693, "widest_gap_cm-1": 257, "branch_groups": [{"branches": 68, "range_cm-1": [0, 507], "kinetic_energy_percent": {"O": 51, "Ca": 18, "Na": 18, "As": 14}}, {"branches": 16, "range_cm-1": [764, 899], "kinetic_energy_percent": {"O": 85, "As": 15}}], "zero_point_energy_meV_per_atom": 67.2, "vibrational_free_energy_meV_per_atom": {"50 K": 67, "100 K": 65, "200 K": 56, "298 K": 38, "600 K": -51, "1000 K": -225}, "vibrational_entropy_J_per_K_mol_atoms": {"50 K": 1.2, "100 K": 5.1, "200 K": 13.6, "298 K": 20.5, "600 K": 35.3, "1000 K": 47.4}, "isochoric_heat_capacity_J_per_K_mol_atoms": {"50 K": 3.0, "100 K": 8.7, "200 K": 15.6, "298 K": 19.0, "600 K": 22.9, "1000 K": 24.2}, "isochoric_specific_heat_at_298_K_J_per_g_K": 0.659, "mean_on_site_force_constant_N_per_m": {"Na": 58, "Ca": 139, "As": 806, "O": 248}, "rms_displacement_along_one_axis_at_298_K_Å": {"Na": 0.116, "Ca": 0.085, "As": 0.077, "O": 0.099}, "rms_displacement_along_one_axis_at_0_K_Å": {"Na": 0.066, "Ca": 0.047, "As": 0.037, "O": 0.06}, "rms_displacement_by_axis_at_298_K_Å": {"Na": {"a": 0.13, "b": 0.113, "c": 0.106}, "Ca": {"a": 0.081, "b": 0.084, "c": 0.089}, "As": {"a": 0.077, "b": 0.08, "c": 0.073}, "O": {"a": 0.101, "b": 0.102, "c": 0.095}}}, "ground_state": {"method": "r²SCAN", "program": "dft", "energy_above_hull_meV_per_atom": 0, "magnetic_order": "none"}, "notes_on_the_results": {"notes": ["The zone's boundary is listed only where a wave doubles the cell. The softest mode there has 37% of its kinetic energy on As, 31% on O, 19% on Ca and 13% on Na, and moves the atoms mostly along b.", "The remaining notes are on the crystal's structure and ground state.", "Learned potentials relaxed some other structures of this formula and put them higher, and DFT didn't calculate them, so one may still be lower."]}, "run_times": {"this_property": ["r²SCAN single point (28 atoms, 32 k-points): 27 s on 4 vCPUs (AMD EPYC).", "r²SCAN single point, 114 runs: from 6 s (28 atoms, 32 k-points) to 26 s (56 atoms, 16 k-points) on 16 vCPUs (AMD EPYC), summing to 31 min.", "r²SCAN DFPT permittivity and Born charges with their ground state (28 atoms, 24 k-points, further k-points of its own for the field's response): 22 s on 16 vCPUs (AMD EPYC).", "phonopy, phonon spectrum and thermal properties from given force constants (28 atoms): 7 s on 4 vCPUs (AMD EPYC).", "phonopy, phonon density of states from given force constants (28 atoms): 3 s on 4 vCPUs (AMD EPYC).", "phonopy, phonon dispersion from given force constants (28 atoms): 3 s on 4 vCPUs (AMD EPYC).", "Together these used 8.4 vCPU-hours."]}}